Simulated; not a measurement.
{"formula": "Zr3Au", "space_group": "Pm-3n", "property": "Bader charges", "method": {"name": "r²SCAN, with Bader's analysis of the density", "program": "our DFT code", "known_error": "In our tests on over 100 crystals, our DFT code's and VASP's mean charges of an element differed by 0.01 e in the median, and by about 0.3 e at most, in perchlorates, where our DFT code's match a calculation with all the electrons."}, "notes": ["A Bader charge is not an oxidation state: in a salt it's usually smaller, and in an alloy it also counts how the atoms share the space.", "Our own script averages the atoms' charges, and gives any maximum of the density on a bond between two like atoms of a non-metal or metalloid to those atoms.", "Electrons between the atoms, as in an electride, count as an atom's unless the density has a maximum there.", "The values leave out spin–orbit coupling."], "structure": {"cell": {"a": 5.508}, "sites": [["Zr", "6c", 0.25, 0, 0.5], ["Au", "2a", 0, 0, 0]], "relaxed_in": "r²SCAN", "starting_structure": "a measured one from the Crystallography Open Database"}, "values": {"mean_charges_e": {"Zr": 0.79, "Au": -2.38}, "mean_basin_volumes_Å3": {"Zr": 17.9, "Au": 29.8}}, "ground_state": {"method": "r²SCAN", "program": "our DFT code", "energy_above_hull_meV_per_atom": 0, "magnetic_order": "none"}, "run_times": {"this_property": ["Our DFT code, r²SCAN single point with Bader charges (8 atoms, 9×9×9 k-mesh): 8 s on 4 vCPUs (AMD EPYC)."]}}